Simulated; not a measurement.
{"step": "SiClI2* → SiClI* + I*", "face": "CoSi₂(111)", "about": "Part of a network of reactions for the thermal atomic layer deposition of CoSi2 on itself. The slab was cut from the crystal at rev-vdW-DF2's lattice (a = 5.349 Å), and is 10.7 Å thick, with its lowest 50% of atoms held and Si outermost. In rev-vdW-DF2 it had the lowest surface energy of 18 endings of 9 low-index faces that aren't polar, each in its smallest cell, at chemical potentials midway between those of the film's equilibria with its two neighbouring solids. In rev-vdW-DF2's tests of this slab with Cl, CO and an adatom, a finer k-mesh than the energies' moved an energy of adsorption by up to 0.02 eV (1.6%), a wider cell (where the site was the same) by 0.01 eV (1.2%), and more held layers by 0.09 eV (7.5%), where the percentages are of those energies' mean size.", "method": "Plane-wave PAW DFT in our DFT code. rev-vdW-DF2 made the structures and vibrations, from starts that learned potentials proposed, and r²SCAN+rVV10, optB88-vdW and RPBE are single points on those structures. optB88-vdW is close kin to rev-vdW-DF2, so their agreement shows little, and RPBE has no dispersion, so it binds large fragments too weakly. A star marks what is adsorbed. Each fragment is alone in its cell on a clean face, where a film that grows is crowded and rough. Energies are electronic, with no zero-point energy unless they say so. The slab is Co36Si72, with its lowest 54 atoms held, in a cell of 1.12 nm² by 27.5 Å, with a dipole correction. Its k-mesh is 2×2 shifted for structures and 3×3 shifted for energies, which are extrapolated from a Gaussian smearing of 0.2 eV. Each energy had a search for lower electronic states. rev-vdW-DF2's also tested for a magnet, and the other methods have spin only where it found one. Wavenumbers are with the slab held still, so by the reduced mass the stretch of a bond to one of its atoms is too low, by up to about half where that atom is much the lighter. Reactants and products are each at their lowest found, and apart, from runs that aren't among those timed here. Atoms count as bonded within 1.22 times the sum of their covalent radii plus 0.1 Å, and hollows of different stacking aren't told apart.", "search": "The learned potential PET-MAD began 18 scans and 40 guesses with the bonds half made, and refined the lowest, which it also tried at 24 other places. Another learned potential climbed from 32 copies of the lowest tops. DFT tried 3 of the lowest paths, and a lower one may exist. Moves between sites and conformers are taken to be faster than the step. One calculator jumped between all these structures, which is the likely cause of any warning on its trajectory's energy.", "known_errors": ["Against 15 barriers of small molecules on Ru, Rh, Ir and NiAl, derived from measurements (three are those of functionals that match molecular beams, one of them RPBE), the mean absolute error was 0.41 eV (46% of the mean size) in rev-vdW-DF2, 0.50 (55%) in r²SCAN+rVV10, 0.35 (39%) in optB88-vdW and 0.16 (18%) in RPBE. On average rev-vdW-DF2 put the 7 from the gas 0.56 eV (77%) too low, the 5 splittings on the surface 0.29 eV (31%) too low and the 3 recombinations 0.28 eV (22%) too high. In rev-vdW-DF2, 29 differences between them of over 0.2 eV (0.87 on average) were 58% off, and 86% had the right sign. So rev-vdW-DF2 missed our pass mark (0.2 eV and 25%, with differences under 50% off and 85% right in sign). RPBE met it. Trends between faces are barely tested. No measured case had a halogen, a precursor or a large ligand, or was on Mo or a silicide.", "A random 162 steps were searched again on PET-MAD alone, about three times as hard and from another seed. In rev-vdW-DF2 its top was over 0.1 eV lower (about 14% of a typical barrier) in 24, and that much higher in 11. Only 10 of the lower ones were converged saddles that lead to the products, and those were at most 0.5 eV lower.", "As a test of the program alone, VASP made r²SCAN+rVV10 single points on the same structures for 1099 steps of smaller fragments without spin. Its barriers differed from our DFT code's by a mean 0.004 eV (0.6% of their mean size), and by at most 0.03."], "outcome": "The top is a saddle that was converged on DFT's forces, with a negative curvature along its mode. DFT relaxations from its two sides gave the structures before and after it. Those could stop at 0.05 eV/Å, so either may be a shelf and no true minimum.", "top_above_the_reactants_eV": {"rev-vdW-DF2": 0.01, "r²SCAN+rVV10": -0.08, "optB88-vdW": 0.05, "RPBE": 0.04, "range": "0.13 eV, of values near zero (0.13 eV without RPBE)"}, "reaction_energy_eV": {"rev-vdW-DF2": -0.4, "r²SCAN+rVV10": -0.59, "optB88-vdW": -0.35, "RPBE": -0.43, "range": "0.24 eV, 54% of their mean size (0.24 eV without RPBE)", "signs": "agree"}, "rates": {"about": "By transition-state theory, at kT/h over the highest in free energy of the top and the two sides, with no tunnelling, diffusion or count of equivalent paths. Where two fragments meet, a constant is per site, and is to be multiplied by both coverages. The adsorbate's atoms vibrate harmonically on a rigid slab, with imaginary modes and those under 50 cm⁻¹ raised to that, which understates the entropy of what is loosely bound.", "°C": [200, 300, 400], "forward": {"rev-vdW-DF2_zero_point_change_to_the_top_eV": -0.01, "rev-vdW-DF2_prefactor_over_the_top_at_300_°C_per_s": "1.8e+12", "log10_rate_constant_per_s": {"rev-vdW-DF2": [12.2, 12.2, 12.2], "r²SCAN+rVV10": [13.0, 13.0, 12.9], "optB88-vdW": [11.8, 11.9, 11.9], "RPBE": [11.9, 12.0, 12.0], "range": [1.2, 1.1, 1.0], "range_without_RPBE": [1.2, 1.1, 1.0]}}, "backward": {"rev-vdW-DF2_zero_point_change_to_the_top_eV": 0.0, "rev-vdW-DF2_prefactor_over_the_top_at_300_°C_per_s": "1.1e+12", "log10_rate_constant_per_s": {"rev-vdW-DF2": [7.6, 8.4, 9.0], "r²SCAN+rVV10": [6.5, 7.6, 8.3], "optB88-vdW": [7.9, 8.6, 9.1], "RPBE": [7.1, 8.0, 8.6], "range": [1.4, 1.0, 0.8], "range_without_RPBE": [1.4, 1.0, 0.8]}}}, "in_rev-vdW-DF2": {"apart": {"SiClI2*": "Si to 1 Co and 2 Si", "SiClI*": "Si to 1 Co and 1 Si", "I*": "I to 1 Co and 1 Si"}, "along_the_path": {"before": {"eV_against_the_top_on_the_structures_mesh": -0.03, "parting_Si2–I4_Å": 2.57, "bonded": "Si to 1 Co and 1 Si; I to 1 Si"}, "top": {"eV_against_the_top_on_the_structures_mesh": 0.0, "parting_Si2–I4_Å": 2.7, "bonded": "Si to 1 Co and 1 Si; I to 1 Si"}, "after": {"eV_against_the_top_on_the_structures_mesh": -0.4, "parting_Si2–I4_Å": 3.92, "bonded": "Si to 1 Co and 1 Si; I to 1 Co and 1 Si"}}, "at_the_top": {"bonds_to_the_slab_Å": {"Si2–Co(s)": [2.21], "Si2–Si(s)": [2.77], "I4–Si(s)": [2.9]}, "own_bonds_Å": {"Cl1–Si2": 2.1, "Si2–I3": 2.53, "Si2–I4": 2.7}, "bader_charge_e": -0.09, "bader_charges_e": {"Cl1": -0.73, "Si2": 1.31, "I3": -0.39, "I4": -0.29}, "work_function_eV": {"clean": 5.15, "with_it": 5.03}, "d_band_centre_of_the_bonded_atoms_when_clean_eV": -1.26, "largest_move_of_a_slab_atom_Å": 0.25, "wavenumbers_cm-1": "19i 17 24 51 64 86 114 119 168 232 353 484", "structure_Å": "Cl1 0.00 0.00 2.91; Si2 -0.62 1.65 1.77; I3 0.17 3.60 3.17; I4 -3.20 1.55 2.54; Co(s) -0.47 1.74 -0.43; Si(s) -2.40 0.59 -0.07"}}, "notes": ["In r²SCAN+rVV10 the top lies below the reactants or the products, so the barrier is only the rise to the higher of those."], "run_times": ["a search for a fragment's poses with the learned potential PET-MAD (112 atoms): 480 s on 16 vCPUs (AMD EPYC).", "a search for a step's saddles with the learned potential PET-MAD (112 atoms): 1,556 s on 16 vCPUs (AMD EPYC).", "rev-vdW-DF2 search for a saddle and its ends in our DFT code, with the learned potential PET-MAD choosing the steps, 2 runs (112 atoms): 655 to 911 s each on 16 vCPUs (AMD EPYC).", "rev-vdW-DF2 relaxation of a slab in our DFT code (108 atoms): 32 s on 16 vCPUs (AMD EPYC).", "rev-vdW-DF2 single point on a slab in our DFT code, with a search for lower electronic states, 3 runs (108 to 112 atoms): 19 to 490 s each on 16 vCPUs (AMD EPYC, Intel Xeon).", "r²SCAN+rVV10 single point on a slab in our DFT code, with a search for lower electronic states, 2 runs (108 to 112 atoms): 115 to 179 s each on 16 vCPUs (AMD EPYC).", "optB88-vdW single point on a slab in our DFT code, with a search for lower electronic states, 2 runs (108 to 112 atoms): 45 to 98 s each on 16 vCPUs (AMD EPYC, Intel Xeon).", "RPBE single point on a slab in our DFT code, with a search for lower electronic states, 2 runs (108 to 112 atoms): 34 to 52 s each on 16 vCPUs (AMD EPYC).", "searches for saddles and their ends with a learned potential, and not DFT (112 atoms): 16 s on one shared H100.", "rev-vdW-DF2 force constants of an adsorbate by finite differences in our DFT code (112 atoms): 398 s on 16 vCPUs (AMD EPYC)."]}